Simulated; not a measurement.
{"formula": "SrLuCuS3", "space_group": "Cmcm", "property": "point defect", "of": {"defect": "N on S's site", "site": ["S", "4c", 0, 0.9256, 0.25]}, "method": {"name": "HSE06 supercell at one k-point, with the atoms held where r²SCAN left them after a search in PBEsol, and corrected for its size", "program": "VASP 6.6.1, with our DFT code for the band gap and the permittivities, and pydefect 0.10.1 for the correction", "known_error": "Only two deep acceptors' levels were checked, which were 0.06 and 0.13 eV deeper than measured; it binds localised holes less deeply than our study in r²SCAN, by up to 2 eV in the widest gaps."}, "notes": ["Charges from +1 to −1 were calculated, in a supercell of 60 atoms whose images lie 10.0 Å apart. There, at one mean-value k-point, away from Γ, VASP relaxed eleven defect structures with PBEsol, and then, with r²SCAN, the best at each charge that the defect held. A relaxation stops, often at its first step in the second functional, once it is predicted to gain under 4 meV more in the first or 8 meV in the second, and that gain is counted. One that runs out of steps may have up to 50 meV left. The size correction (after Kumagai and Oba) uses a static permittivity of 11.7 to 17.7 by axis. Of two sites it is on the one that is lowest at a charge of −1, by 0.18 eV in PBEsol. Its other charges were started only there, and on another site its levels may differ.", "Only the nearest neighbours are listed, so longer bonds may be left out.", "The remaining notes are on the crystal's structure and ground state.", "r²SCAN puts Cu's and Ag's filled d levels too high, so such a compound's gap is typically 0.6 to 1.1 eV too narrow, and can close."], "values": {"host_band_gap_eV": 2.27, "stable_charges": [0, -1], "further_charges_may_be_stable": true, "transition_levels": [{"charges": "0/-1", "above_valence_band_eV": 0.39, "below_conduction_band_eV": 1.88}]}, "structure": {"cell": {"a": 3.889, "b": 12.977, "c": 10.01}, "sites": [["Sr", "4c", 0, 0.2518, 0.25], ["Lu", "4a", 0, 0, 0], ["Cu", "4c", 0, 0.5283, 0.25], ["S", "4c", 0, 0.9256, 0.25], ["S", "8f", 0, 0.3653, 0.5648]], "relaxed_in": "r²SCAN", "starting_structure": "a measured one from the Crystallography Open Database"}, "ground_state": {"method": "r²SCAN", "program": "our DFT code", "energy_above_hull_meV_per_atom": 0, "magnetic_order": "none"}, "notes_on_the_results": {"notes": ["VASP then ran HSE06 on three of the defect's structures and on the perfect cell, with the atoms held. Those are the states that were stable in r²SCAN or might become so, and the hybrid hasn't tested any other charge. The valence-band top is the perfect cell's highest level, moved by r²SCAN's step from its k-point to the true top, and the gap of 2.3 eV is HSE06's by our DFT code.", "As the Fermi level rises through the gap, the defect's charge goes from 0 to −1. (0/−1) lies 0.39 eV above the valence-band top and 1.88 eV below the conduction-band bottom. No positive state was found to be stable in the gap (but no starting structure put a second hole into the first one's distortion).", "Counting from the valence-band top, the study from r²SCAN's energies, in the same gap, has (0/−1) at 0.46 eV. That study's energy at a charge of 0 isn't plain r²SCAN's, whose self-interaction tends to spread a carrier. The trapped hole's energy is taken from its orbital, as calculated in the same structure without that carrier.", "At a charge of −1, it has 2 Cu at 2.15 Å, 2 Lu at 2.28 Å and 2 Sr at 2.79 Å, where S had 2 Cu at 2.36 Å, 2 Lu at 2.68 Å and 2 Sr at 2.98 Å. At a charge of 0, with one unpaired electron and 80% of the atoms' spin on one N and two Cu, it has 2 Cu at 1.98 Å, 2 Lu at 2.36 Å and 2 Sr at 3.15 Å, where S had 2 Cu at 2.36 Å, 2 Lu at 2.68 Å and 2 Sr at 2.98 Å, and lies 0.3 Å off the site.", "With self-interaction taken out, the study in r²SCAN traps a hole 0.46 eV from the valence-band top, at a charge of 0. Methods can differ by half an eV or more on such a carrier, even on one structure.", "The remaining notes are on the crystal's structure and ground state.", "An estimate puts this formula's other structure higher. It rests on a stored DFT result in our DFT code's r²SCAN+rVV10, shifted by a fit to the scale of our DFT code's r²SCAN. Only the shift depends on a structure that a learned potential relaxed."]}, "run_times": {"this_property": ["Our DFT code, r²SCAN single point (12 atoms, 48 k-points): 11 s on 4 vCPUs (Intel Xeon).", "Our DFT code, HSE06 single point (12 atoms, 48 k-points): 44 s on 16 vCPUs (AMD EPYC).", "Our DFT code, r²SCAN single point with band energies (12 atoms, 96 k-points, bands at 4 k-points): 18 s on 4 vCPUs (Intel Xeon).", "Our DFT code, r²SCAN DFPT Γ-point phonons, permittivity and Born charges with their ground state (12 atoms, 81 k-points, further k-points of its own for the field's response): 51 s on 16 vCPUs (AMD EPYC).", "pydefect, finite-size charge corrections, 14 runs: 2 to 4 s each on 4 vCPUs, summing to 37 s.", "Its runs, timed or not, include those on the perfect crystal, and the semilocal search for the defect's structures."]}}